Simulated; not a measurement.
{"formula": "LaGd2Mg3Pd2Au", "space_group": "Amm2", "property": "magnetic ground state among collinear orders", "method": {"name": "r²SCAN", "program": "dft", "known_error": "On compounds whose moments are Gd's in our tests, it told rightly whether a magnet has a net moment or is an antiferromagnet in 74 of 88, and gave a net moment to 14 of the 68 antiferromagnets. Its competing phases and elements may have used any of our builds. Put on one zero, their energies agreed within 0.13 meV per atom in nine of ten, but about one magnetic run in fifty ended in another state."}, "notes": ["The moments are spins alone, and a site's is that within a sphere whose radius is about 0.4 of its atom's shortest bond.", "The values with spin–orbit coupling rest on a further run, with no atom moved and the spins started along c. All the others leave it out.", "r²SCAN can choose the wrong magnetic order in a metal."], "caution": "Some of these results are doubtful; see the notes after them.", "structure": {"cell": {"a": 4.106, "b": 13.125, "c": 7.677}, "sites": [["La", "2a", 0, 0, 0], ["Gd", "4d", 0, 0.2073, 0.3715], ["Mg", "2b", 0.5, 0, 0.3414], ["Mg", "4e", 0.5, 0.1244, 0.698], ["Pd", "4e", 0.5, 0.1684, 0.0802], ["Au", "2a", 0, 0, 0.5751]], "relaxed_in": "r²SCAN", "starting_structure": "a calculated one from the Open Quantum Materials Database"}, "values": {"magnetic_order": "antiferromagnetic", "kind_of_order_is_decided_in_this_method": true, "net_moment_μB_per_formula_unit": 0.0, "site_moments_μB": {"Gd": [7.21, -7.21]}, "with_spin_orbit": {"sizes_of_spin_moments_μB": {"Gd": 7.18}}, "without_it_on_the_same_k_points": {"sizes_of_spin_moments_μB": {"Gd": 7.21}}, "list_of_orders": [{"order": "the ground state's order (spins opposed in all of the Gd–Gd pairs at 3.99 Å, all at 4.12 Å and none at 5.43 Å)", "energy_meV_per_magnetic_atom": -13.8}, {"order": "spins opposed in half of the Gd–Gd pairs at 3.99 Å, all at 4.12 Å and all at 5.43 Å", "energy_meV_per_magnetic_atom": -13.1}, {"order": "spins opposed in all of the Gd–Gd pairs at 3.99 Å, all at 4.12 Å and all at 5.43 Å", "energy_meV_per_magnetic_atom": -9.0}, {"order": "spins opposed in none of the Gd–Gd pairs at 3.99 Å, all at 4.12 Å and all at 5.43 Å", "energy_meV_per_magnetic_atom": -6.0}, {"order": "parallel spins", "energy_meV_per_magnetic_atom": 0}]}, "ground_state": {"method": "r²SCAN", "program": "dft", "energy_above_hull_meV_per_atom": 5}, "notes_on_the_results": {"notes": ["By their coarse meshes of k-points, the list's energies can be several meV off.", "Spins are opposed in all of the Gd–Gd pairs at 4.00 Å and in all at 4.11 Å. The spins form alternating (102) layers, 2.8 Å apart.", "This is the lowest state found from 12 collinear starts. The list's distances and energies, per Gd, are from rougher runs with fewer k-points, on the structure relaxed from parallel spins. With the two compared states relaxed and with the full k-points, this state lies 14.9 meV per Gd below parallel spins. The list leaves out further states, from −2.6 up."]}}